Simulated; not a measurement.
{"formula": "LaGeBO5", "space_group": "P3_1", "property": "point defect", "of": {"defect": "O vacancy", "site": ["O", "3a", 0.0137, 0.0571, 0.11]}, "method": {"name": "DD-RSH-CAM supercell at one k-point, with the atoms held where r²SCAN left them after a search in PBEsol, and corrected for its size", "program": "VASP 6.6.1, with our DFT code for the band gap and the permittivities, and pydefect 0.10.1 for the correction", "known_error": "Seven anion vacancies' levels were 0.2 eV from measured ones on average."}, "notes": ["In our tests on nine oxides of Zn, Cd or main-group metals, DD-RSH-CAM's gap was always wider than the measured one, by 0.7 eV on average. So this gap may be too wide, and levels may lie nearer one edge or both than is given.", "The remaining notes are on the crystal's structure and ground state.", "The gap in r²SCAN is typically 20 to 30% too narrow, by our tests."], "caution": "Some of these results are doubtful; see the notes after them.", "structure": {"cell": {"a": 7.016, "c": 6.866}, "sites": [["La", "3a", 0.0017, 0.412, 0], ["Ge", "3a", 0.4207, 0.006, 0.167], ["B", "3a", 0.0144, 0.8992, 0.9736], ["O", "3a", 0.0137, 0.0571, 0.11], ["O", "3a", 0.1394, 0.6126, 0.6728], ["O", "3a", 0.1549, 0.3479, 0.3452], ["O", "3a", 0.3266, 0.1419, 0.3257], ["O", "3a", 0.5478, 0.3897, 0.6564]], "relaxed_in": "r²SCAN", "starting_structure": "a measured one from the Crystallography Open Database"}, "values": {"host_band_gap_eV": 7.93, "stable_charges": [2, 0], "further_charges_may_be_stable": true, "transition_levels": [{"charges": "+2/0", "above_valence_band_eV": 5.74, "below_conduction_band_eV": 2.2}]}, "ground_state": {"method": "r²SCAN", "program": "our DFT code", "energy_above_hull_meV_per_atom": 0, "magnetic_order": "none"}, "notes_on_the_results": {"notes": ["Charges from +2 to 0 were calculated, in a supercell of 72 atoms whose images lie 9.8 Å apart. There, at one mean-value k-point, away from Γ, VASP relaxed nine defect structures with PBEsol, and then, with r²SCAN, the best at each charge that the defect held. A relaxation stops, often at its first step in the second functional, once it is predicted to gain under 4 meV more in the first or 8 meV in the second, and that gain is counted. One that runs out of steps may have up to 50 meV left. The size correction (after Kumagai and Oba) uses a static permittivity of 11.3 to 11.8 by axis. Of three sites it is on the one that is lowest at a charge of +2, by 0.25 and 0.70 eV in PBEsol. Its other charges were started only there, and on another site its levels may differ. Of the five sites that O has, only three were calculated.", "VASP then ran DD-RSH-CAM on three of the defect's structures and on the perfect cell, with the atoms held. Those are the states that were stable in r²SCAN or might become so, and the hybrid hasn't tested any other charge. The valence-band top is the perfect cell's highest level, moved by r²SCAN's step from its k-point to the true top, and the gap of 7.9 eV is DD-RSH-CAM's by our DFT code. DD-RSH-CAM's share of exact exchange falls from 100% at short range to 29% at long range, which is the inverse of the crystal's electronic permittivity, and is half way between at 0.3 Å.", "As the Fermi level rises through the gap, the defect's charge goes from +2 to 0. (+2/0) lies 5.74 eV above the valence-band top and 2.20 eV below the conduction-band bottom. It takes more than one electron at once (negative U), and there the charge +1 lies 0.53 eV higher. No negative state was found to be stable in the gap.", "Counting from the valence-band top, the study from r²SCAN's energies, in HSE06's gap of 6.1 eV, has (+2/0) at 4.12 eV. That puts (+2/0) 1.97 eV below HSE06's conduction-band bottom.", "At a charge of +2, its 2 nearest B (at first 1.45 Å away) move about 0.5 Å outwards. At a charge of 0, its 2 nearest B (at first 1.45 Å away) move by 0.2 to 0.4 Å inwards.", "Much of the conduction-band bottom lies on La, whose 4f levels r²SCAN misplaces, so the defect's levels are less sure than usual. No run was made at a negative charge, since the search stops where PBEsol shows no level of the defect's own for more electrons, so such a state isn't ruled out."]}, "run_times": {"this_property": ["Our DFT code, r²SCAN DFPT permittivity and Born charges with their ground state (24 atoms, 4×4×4 k-mesh, further k-points of its own for the field's response): 17 s on 16 vCPUs (AMD EPYC).", "Our DFT code, RPA@r²SCAN dielectric matrix at one q-point with its ground state (24 atoms, 3 k-points, 1,221 empty bands, 150 eV screening cutoff): 49 s on 16 vCPUs (AMD EPYC).", "Our DFT code, DD-RSH-CAM single point (24 atoms, 18 k-points): 45 s on 16 vCPUs (AMD EPYC 9R45).", "Our DFT code, DD-RSH-CAM's screened stand-in single point with band energies (24 atoms, 18 k-points, bands at 2 k-points): 69 s on 16 vCPUs (AMD EPYC).", "Our DFT code, r²SCAN single point (24 atoms, 4×4×4 k-mesh): 19 s on 4 vCPUs (Intel Xeon 6975P-C).", "Our DFT code, HSE06 single point with band energies (24 atoms, 18 k-points, bands at 2 k-points): 72 s on 16 vCPUs (AMD EPYC).", "Our DFT code, r²SCAN single point with band energies (24 atoms, 80 k-points, bands at 4 k-points): 22 s on 4 vCPUs (AMD EPYC).", "Our DFT code, r²SCAN DFPT Γ-point phonons, permittivity and Born charges with their ground state (24 atoms, 4×4×4 k-mesh, further k-points of its own for the field's response): 65 s on 16 vCPUs (AMD EPYC).", "pydefect, finite-size charge corrections, 10 runs: 2 to 4 s each on 4 vCPUs, summing to 27 s.", "Its runs, timed or not, include those on the perfect crystal, and the semilocal search for the defect's structures."]}}